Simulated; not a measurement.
{"formula": "PtBe5", "space_group": "F-43m", "property": "effective masses", "method": {"name": "r²SCAN without spin–orbit coupling or phonons, as the bare bands' conductivity masses, averaged over each edge's carriers at 300 K", "program": "The DFT code and BoltzTraP2 26.3.1"}, "notes": ["The distance to the next band is the least at one k-point, among the states within 0.1 eV of the edge.", "Coordinates of k are in the reciprocal axes of the conventional cell.", "The remaining notes are on the crystal's structure and ground state.", "In an intermetallic compound, boride, carbide or silicide of a transition metal, the gap in r²SCAN can be too wide as well as too narrow."], "caution": "Some of these results are doubtful; see the notes after them.", "values": {"electron_mass_mₑ": 1.1, "electron_density_of_states_mass_mₑ": 5.5, "effective_density_of_conduction_states_at_300_K_per_cm3": 3.3e+20, "conduction_bottom_at": "X", "distance_to_the_next_conduction_band_eV": 3.33, "hole_mass_mₑ": 0.19, "hole_density_of_states_mass_mₑ": 1.0, "effective_density_of_valence_states_at_300_K_per_cm3": 2.5e+19, "valence_top_at": "near k = (0.27, 0.27, 0)", "distance_to_the_next_valence_band_eV": 1.14}, "structure": {"cell": {"a": 5.961}, "sites": [["Pt", "4a", 0, 0, 0], ["Be", "4c", 0.25, 0.25, 0.25], ["Be", "16e", 0.6245, 0.6245, 0.6245]], "relaxed_in": "r²SCAN", "starting_structure": "a calculated one from the Materials Project"}, "ground_state": {"method": "r²SCAN", "program": "dft", "energy_above_hull_meV_per_atom": 0, "magnetic_order": "none"}, "notes_on_the_results": {"notes": ["The gap of these bands, 0.12 eV, is well under HSE06's with spin–orbit coupling, 0.32, so a light band's mass is probably too light."], "on_the_method": {"known_error": "These bands' gap is far from HSE06's, which our tests don't cover, and a light band's mass can then be off by a factor of two or more."}}, "run_times": {"this_property": ["r²SCAN single point with band energies, 7 runs (6 atoms, 432 k-points): from 5 s (bands at 1 k-point) to 11 s (bands at 320 k-points) on 4 vCPUs (AMD EPYC), summing to 64 s.", "BoltzTraP2, band interpolation and Boltzmann transport (6 atoms, 4 bands, 653 irreducible k-points): 50 s on 4 vCPUs (AMD EPYC).", "Together these used 7.6 vCPU-minutes."]}}